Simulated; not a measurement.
{"formula": "Zn2SnS4", "space_group": "P-42m", "property": "spin–orbit splittings at the band edges", "method": {"name": "r²SCAN with spin–orbit coupling", "program": "dft", "known_error": "In our tests on 11 semiconductors with no atom heavier than tellurium, r²SCAN's split-off energies were typically 5% under the measured ones (in Carrier and Wei, arXiv:cond-mat/0403409), while its gaps are usually too narrow, and its spin splittings have had only one test against measurement (Sakano et al., arXiv:1205.3005)."}, "notes": ["The bands, and so the gap, were made self-consistent with spin–orbit coupling, with no atom moved.", "The remaining notes are on the crystal's structure and ground state.", "The gap in r²SCAN is typically 20 to 30% too narrow, by our tests."], "caution": "The crystal's structure or ground state is in some doubt; see the notes after the results.", "values": {"r²SCAN_gap_without_the_coupling_eV": 1.64, "r²SCAN_gap_with_the_coupling_eV": 1.63, "valence_top_at": "Γ", "conduction_bottom_at": "Γ", "valence_split_off_energy_eV": 0.066, "valence_spin_splitting_meV": 0, "valence_spin_splitting_coefficient_α_eV_Å": 0.05, "conduction_spin_splitting_meV": 0, "conduction_spin_splitting_coefficient_α_eV_Å": "under 0.05"}, "structure": {"cell": {"a": 5.417, "c": 5.317}, "sites": [["Zn", "2e", 0.5, 0, 0], ["Sn", "1b", 0.5, 0.5, 0.5], ["S", "4n", 0.2352, 0.2352, 0.2534]], "relaxed_in": "r²SCAN", "starting_structure": "a calculated one from the Alexandria database"}, "ground_state": {"method": "r²SCAN", "program": "dft", "energy_above_hull_meV_per_atom": 48, "magnetic_order": "none"}, "notes_on_the_results": {"notes": ["Without the coupling, the valence edge at Γ has three levels within 122 meV. With it, the second pair of levels there lies 104 meV lower than the first, and the third 155 meV lower. That fits one threefold level which the crystal field has split, with a split-off energy of 66 meV, though the levels' orbitals weren't examined.", "Without the coupling, the conduction edge isn't a threefold level that lies clear of the other bands, so it gets no split-off energy.", "Spins at the valence edge: the band's two branches lie within 1 meV of each other. Near Γ they part by 2αk, with a linear coefficient α of 0.05 eV Å across [0 0 1] and next to nothing along it. The spins turn the opposite way to k as k goes round the point, in Dresselhaus's pattern. Their component along any one axis makes up at most 50% of their squared length, with each direction of k weighted by its splitting squared. Rashba's pattern makes up 0% of the spins' squared length, with the same weights.", "Spins at the conduction edge: the band's two branches lie within 1 meV of each other. Near Γ they have no splitting that is linear in k, or one with a coefficient under 0.05 eV Å. The fit gives about 0.007, which is too small to be resolved here.", "The remaining notes are on the crystal's structure and ground state.", "Another structure of this formula, one built by analogy in space group I-42m, lies 5 meV per atom below the crystal."]}, "run_times": {"this_property": ["r²SCAN+SOC single point with band energies (7 atoms, 54 k-points, with a search for the band edges over many further k-points): 18 s on 16 vCPUs (Intel Xeon)."]}}